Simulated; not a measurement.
{"formula": "Ca2ZrTaN4", "space_group": "P2/m", "property": "plasma frequency and Fermi velocity", "method": {"name": "r²SCAN", "program": "The DFT code and BoltzTraP2 26.3.1", "known_error": "In our tests on 28 metals, its plasma frequencies missed the measured ones by 13% in the median and were mostly too high, most of all in the magnets Fe and FeSn, at 1.7 and 2.6 times the measured."}, "notes": ["BoltzTraP2 interpolated the bands from 540 irreducible k-points. The sums over the Fermi surface are at 300 K, without spin–orbit coupling. The plasma frequency is Drude's, unscreened. All electrons are taken to have one mean free path λ, which isn't calculated. Correlations that make electrons heavier are left out."], "values": {"plasma_frequency_eV": 4.4, "rms_fermi_velocity_1e5_m_per_s": 6.94, "resistivity_times_mean_free_path_1e-16_ohm_m2": 18.0, "lowest_plasma_frequency_eV": 4.08, "highest_plasma_frequency_eV": 4.72, "resistivity_times_mean_free_path_along_best_axis_1e-16_ohm_m2": 16.2, "resistivity_times_mean_free_path_along_worst_axis_1e-16_ohm_m2": 19.9}, "structure": {"cell": {"a": 5.605, "b": 3.232, "c": 5.862, "beta": 108.49}, "sites": [["Ca", "1a", 0, 0, 0], ["Ca", "1e", 0.5, 0.5, 0], ["Zr", "1f", 0, 0.5, 0.5], ["Ta", "1g", 0.5, 0, 0.5], ["N", "2m", 0.2491, 0, 0.713], ["N", "2n", 0.2716, 0.5, 0.2877]], "relaxed_in": "r²SCAN", "starting_structure": "a calculated one from the Alexandria database"}, "ground_state": {"method": "r²SCAN", "program": "dft", "energy_above_hull_meV_per_atom": 7, "magnetic_order": "none"}, "notes_on_the_results": {"notes": ["The plasma frequency is 4.72 eV along b, 4.37 at 2° from a and 4.08 at 2° from the normal to the ab plane, with a root mean square of 4.40. On their own k-mesh, these sums have 0.19 states per eV and atom at the Fermi level.", "The resistivity times λ is 16.2 × 10⁻¹⁶ Ω m² along b, 18.2 at 3° from the normal to the bc plane and 19.9 at 3° from c, with a harmonic mean of 18.0."]}, "run_times": {"this_property": ["r²SCAN single point with band energies, 3 runs (8 atoms, 420 k-points): from 7 s (bands at 200 k-points) to 9 s (bands at 320 k-points) on 16 vCPUs (AMD EPYC), summing to 25 s.", "BoltzTraP2, band interpolation and Boltzmann transport, 2 runs (8 atoms, 2 bands): 3 s (200 irreducible k-points) and 4 s (540 irreducible k-points) on 4 vCPUs (AMD EPYC).", "Together these used 7.1 vCPU-minutes."]}}